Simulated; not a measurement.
{"formula": "Mn3Cr3O8", "space_group": "C2/m", "property": "magnetic ground state among collinear orders", "method": {"name": "r²SCAN+U (U = 1.7 eV on Mn and 1 eV on Cr)", "program": "dft", "known_error": "On oxides and halides with a U in our tests, it told rightly whether a magnet has a net moment or is an antiferromagnet in 158 of 184, missed measured ordered moments by 0.3 μB on average, and gave an order to 10 of 11 that really have none. Its competing phases and elements may have used one too. Put on one zero, their energies agreed within 0.13 meV per atom in nine of ten, but about one magnetic run in fifty ended in another state."}, "notes": ["The moments are spins alone, and a site's is that within a sphere whose radius is about 0.4 of its atom's shortest bond.", "A label such as Mn1 counts that element's sites, in the structure's order.", "In our tests on oxides, the gap in r²SCAN with a U missed measured ones by 0.5 eV on average, and was about as often too wide as too narrow."], "caution": "Some of these results are doubtful; see the notes after them.", "structure": {"cell": {"a": 10.538, "b": 5.945, "c": 5.922, "beta": 124.95}, "sites": [["Mn", "2a", 0, 0, 0], ["Mn", "4i", 0.3784, 0, 0.6323], ["Cr", "2c", 0, 0, 0.5], ["Cr", "4e", 0.25, 0.25, 0], ["O", "4i", 0.2319, 0, 0.7546], ["O", "4i", 0.2518, 0, 0.2224], ["O", "8j", 0.0177, 0.2212, 0.773]], "relaxed_in": "r²SCAN+U (U = 1.7 eV on Mn and 1 eV on Cr)", "starting_structure": "a calculated one from the Materials Project"}, "values": {"magnetic_order": "antiferromagnetic", "kind_of_order_is_decided_in_this_method": true, "net_moment_μB_per_formula_unit": 0.0, "site_moments_μB": {"Mn1": [3.45, -3.45], "Mn2": [3.97, -3.97], "Cr1": [2.44, -2.44], "Cr2": [2.42, -2.42]}, "list_of_orders": [{"order": "the ground state's order (spins opposed in all of the Cr1–Mn1 pairs at 2.97 Å, all of the Cr2–Cr2 pairs at 2.99 Å, half of the Cr1–Cr2 pairs at 3.00 Å and none of the Mn1–Mn2 pairs at 3.48 Å)", "energy_meV_per_magnetic_atom": -25}, {"order": "spins opposed in all of the Cr1–Mn1 pairs at 2.97 Å, none of the Cr2–Cr2 pairs at 2.99 Å, all of the Cr1–Cr2 pairs at 3.00 Å and all of the Mn1–Mn2 pairs at 3.48 Å", "energy_meV_per_magnetic_atom": -24}, {"order": "spins opposed in all of the Cr1–Mn1 pairs at 2.97 Å, none of the Cr2–Cr2 pairs at 2.99 Å, all of the Cr1–Cr2 pairs at 3.00 Å and half of the Mn1–Mn2 pairs at 3.48 Å", "energy_meV_per_magnetic_atom": -23}, {"order": "Cr opposed to Mn (spins opposed in all of the Cr1–Mn1 pairs at 2.97 Å, none of the Cr2–Cr2 pairs at 2.99 Å, none of the Cr1–Cr2 pairs at 3.00 Å and none of the Mn1–Mn2 pairs at 3.48 Å)", "energy_meV_per_magnetic_atom": -17.4}, {"order": "parallel spins", "energy_meV_per_magnetic_atom": 0}]}, "ground_state": {"method": "r²SCAN+U", "program": "dft", "energy_above_hull_meV_per_atom": 9}, "notes_on_the_results": {"notes": ["By their coarse meshes of k-points, the list's energies can be several meV off.", "Spins are opposed in all of the Cr1–Mn1 pairs at 2.96 Å and in all of the Cr2–Cr2 pairs at 2.97 Å.", "This is the lowest state found from 24 collinear starts. The list's distances and energies, per Mn or Cr atom, are from rougher runs with fewer k-points, on the structure relaxed from parallel spins. With the two compared states relaxed and with the full k-points, this state lies 27 meV per Mn or Cr atom below parallel spins. In rougher runs, whose k-points may differ, another magnetic order has nearly the lowest one's energy, and a gap in r²SCAN+U that is about 0.4 eV narrower. The list leaves out further states, from −21 up.", "In its magnetic order, a distortion shifts atoms by up to 0.01 Å, which is averaged out in the structure that is given.", "The electrons with a U may settle in several states, and this is the lowest that a search found in this cell."]}}